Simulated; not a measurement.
{"formula": "C13H13ClN2OS", "space_group": "P-1", "property": "refractive index and optical absorption", "method": {"name": "r²SCAN+rVV10 by independent particles, moved to HSE06's gap, without excitons, local fields, phonons or spin–orbit coupling", "program": "dft", "known_error": "In our tests on three crystals of molecules or rare-gas atoms the refractive index was 6 to 9% too high, partly because their relaxed cells are denser than the measured ones."}, "notes": ["Local fields, which are strong in a molecule or a molecular ion, would lower the index most along its bonds, and can halve the birefringence, though they hardly changed a carbonate's.", "The onsets rest on HSE06's gap, which is too narrow in such crystals, and leave out excitons, which lower a real edge and so take back much of that error, or reverse it. In our two tests, that gap lay 0.3 and 0.4 eV above the measured edge of absorption.", "Coordinates of k are in the reciprocal axes of the conventional cell.", "The remaining notes are on the crystal's structure and ground state.", "In a crystal of molecules, the gap in r²SCAN+rVV10 was typically 35 to 45% narrower than by G₀W₀ in our tests."], "structure": {"cell": {"a": 7.221, "b": 8.055, "c": 12.473, "alpha": 73.33, "beta": 88.93, "gamma": 70.34}, "sites": [["C", "2i", -0.007, 0.112, 0.111], ["C", "2i", 0.0723, 0.982, 0.2141], ["C", "2i", 0.1174, 0.1797, 0.0391], ["C", "2i", 0.1903, 0.6281, 0.6933], ["C", "2i", 0.2741, 0.9173, 0.2452], ["C", "2i", 0.3486, 0.4879, 0.3168], ["C", "2i", 0.3191, 0.1181, 0.0684], ["C", "2i", 0.3194, 0.2262, 0.5828], ["C", "2i", 0.3264, 0.4663, 0.6622], ["C", "2i", 0.3591, 0.7699, 0.3568], ["C", "2i", 0.4225, 0.3214, 0.2754], ["C", "2i", 0.3965, 0.9858, 0.1709], ["C", "2i", 0.4727, 0.5864, 0.3377], ["H", "2i", 0.0234, 0.0708, 0.7285], ["H", "2i", 0.039, 0.6312, 0.6872], ["H", "2i", 0.1635, 0.84, 0.914], ["H", "2i", 0.0816, 0.4008, 0.6337], ["H", "2i", 0.229, 0.6206, 0.779], ["H", "2i", 0.2363, 0.7562, 0.4068], ["H", "2i", 0.1956, 0.7585, 0.6379], ["H", "2i", 0.2985, 0.2781, 0.2648], ["H", "2i", 0.4162, 0.9245, 0.4559], ["H", "2i", 0.4137, 0.1725, 0.0111], ["H", "2i", 0.4844, 0.3545, 0.1946], ["H", "2i", 0.4454, 0.0627, 0.8071], ["H", "2i", 0.538, 0.2063, 0.3333], ["O", "2i", 0.171, 0.5472, 0.3313], ["N", "2i", 0.2311, 0.3633, 0.6306], ["N", "2i", 0.4863, 0.8225, 0.4202], ["S", "2i", 0.1824, 0.1316, 0.5289], ["Cl", "2i", 0.0204, 0.3402, 0.9096]], "relaxed_in": "r²SCAN+rVV10", "starting_structure": "a measured one from the Crystallography Open Database"}, "values": {"refractive_index_at_long_wavelengths": 1.81, "electronic_permittivity": 3.27, "refractive_index_at_589_nm": 1.88, "refractive_index_at_589_nm_by_polarisation": {"at 35° from c": 1.72, "at 48° from b": 1.79, "at 16° from a": 2.11}, "birefringence_at_long_wavelengths": 0.292, "birefringence_at_589_nm": 0.384, "abbe_number": 13, "onset_of_direct_absorption_at_1_per_μm_eV": 3.56, "onset_above_band_gap_eV": 0.08, "onset_of_direct_absorption_at_10_per_μm_eV": 3.57, "direct_absorption_at_589_nm_per_μm": 0, "efficiency_of_an_ideal_solar_cell_0.5_μm_thick_by_direct_absorption_percent": 1.0}, "ground_state": {"method": "r²SCAN+rVV10", "program": "dft", "energy_above_hull_meV_per_atom": 219, "magnetic_order": "none"}, "notes_on_the_results": {"notes": ["Every transition is moved up by 0.75 eV, which makes the least direct gap 3.56 eV, as in HSE06. The band gap in HSE06 is 3.49 eV, and without phonons nothing is absorbed between the two.", "The transition across r²SCAN+rVV10's least direct gap, at a point near k = (0.33, 0.47, 0.33), is weak: its Kane energy 2|p|²/m is 0.84 eV, as a mean over polarisations. The first transition at that point whose mean Kane energy is 1 eV or more lies 1.84 eV higher. But absorption is strong just above that gap, so the transition across the least direct gap doesn't describe the edge.", "Some polarisation reaches 1 per μm at 3.56 eV, and at 3.71 eV all of them do, a spread of 0.15 eV. The first polarisation lies at 27° from a and the last at 24° from c, 89° apart.", "Up to 11 eV, the mean ε₂, smoothed by 0.1 eV, has peaks of 4.2 at 3.7 eV, 0.78 at 4.5 eV and 4.9 at 6.1 eV.", "The remaining notes are on the crystal's structure and ground state.", "Its volume ends 7% smaller than in the measured structure from which it began. The calculation leaves out thermal and zero-point expansion."]}, "run_times": {"this_property": ["HSE06 single point with band energies (62 atoms, 18 k-points, bands at 10 k-points): 32 s on 32 vCPUs (AMD EPYC).", "r²SCAN+rVV10 single point with independent-particle optics (62 atoms, 30 k-points, 249 bands, k·p interpolation between the k-points): 55 s on 16 vCPUs (AMD EPYC).", "r²SCAN+rVV10 single point with independent-particle optics (62 atoms, 30 k-points, 1 k-point for the optics, 88 empty bands): 36 s on 16 vCPUs (AMD EPYC).", "Together these used 41 vCPU-minutes."]}}